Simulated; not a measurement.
{"formula": "Y4AuAl12", "space_group": "Im-3m", "property": "orbital make-up of the electronic states", "method": {"name": "r²SCAN, with Löwdin's projections of the states", "program": "our DFT code", "known_error": "In our tests on 61 crystals, our DFT code and VASP agreed within 0.05 eV on a centre and 1 point on a share nine times in ten, but another choice of orbitals often changes a share by 10 to 60% of itself, and typically moves a centre by 0.1 eV, or by 0.3 for an early metal's d and 0.7 for a metal's p."}, "notes": ["Our DFT code projects the states on free atoms' orbitals, made orthogonal by Löwdin's method, and our own script averages over energy, so counts and shares are approximate.", "A shell's centre is the mean energy of the middle 80% of its filled states, over all its element's atoms, and its marks are the means around their 10% and 90% points. Its count includes its share of the bonds, so a formally empty shell has one too.", "Energies are from the Fermi level, and states are counted down to −12 eV, or −17 for Y 4d and Al 3p. A shell may have gaps between its marks, so its centre is a mean and needn't be a level. Weight in a distant band can pull a mark far out, and the centre too.", "Densities of states are of both spins, and are converged to about 5%, except beside narrow peaks and in dips. Those at the Fermi level are averaged over about 0.1 eV, so beside a steep edge they take in its tail.", "The rest of the states lies in shells that aren't named, such as most elements' outer s, or in no orbital, as between the atoms. Most metals' empty p shells aren't projected on, so their neighbours' counts and shares take in part of that weight.", "The d shell of Y is wide enough to take in part of the neighbours' states, so its weight in the filled states and at the Fermi level can be too high.", "These states are calculated without spin–orbit coupling, which would split Au 5d."], "values": {"filled_shells": {"Y 4d": {"electrons_per_atom": 2.5, "centre_eV": -2.53, "lower_mark_eV": -6.1, "upper_mark_eV": -0.6}, "Au 5d": {"electrons_per_atom": 9.5, "centre_eV": -6.28, "lower_mark_eV": -7.0, "upper_mark_eV": -5.0}, "Al 3p": {"electrons_per_atom": 2.1, "centre_eV": -3.52, "lower_mark_eV": -7.6, "upper_mark_eV": -1.1}}, "states_at_the_fermi_level_per_eV_per_atom": 0.31, "mean_states_per_eV_per_atom_in_ranges_from_the_fermi_level": {"−1.5 to 0 eV": 0.33, "−0.3 to 0 eV": 0.26, "0 to 0.3 eV": 0.36, "0 to 1.5 eV": 0.41}, "shares_at_the_fermi_level_percent": {"Al 3p": 41, "Y 4d": 40, "Au 5d": 2, "the rest": 18}, "states_at_the_fermi_level_per_eV_per_atom_of_its_element": {"Y 4d": 0.52, "Au 5d": 0.08, "Al 3p": 0.18}}, "structure": {"cell": {"a": 8.661}, "sites": [["Y", "8c", 0.25, 0.25, 0.25], ["Au", "2a", 0, 0, 0], ["Al", "12d", 0.25, 0, 0.5], ["Al", "12e", 0.301, 0, 0]], "relaxed_in": "r²SCAN", "starting_structure": "a calculated one from the Alexandria database"}, "ground_state": {"method": "r²SCAN", "program": "our DFT code", "energy_above_hull_meV_per_atom": 19, "magnetic_order": "none"}, "notes_on_the_results": {"notes": ["Within 1.5 eV of the Fermi level the density of states, per eV and atom and averaged over about 0.1 eV, is highest (0.64) at +1.40 eV. Within 1.5 eV of the Fermi level it is lowest (0.21) at −0.30 eV."]}, "run_times": {"this_property": ["Our DFT code, r²SCAN single point with density of states (17 atoms, 6×6×6 k-mesh, 11×11×11 k-mesh for the density of states): 14 s on 16 vCPUs (AMD EPYC)."]}}